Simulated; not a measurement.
{"formula": "RuRh2Pt3", "space_group": "P2_1/m", "property": "Bader charges", "method": {"name": "r²SCAN, with Bader's analysis of the density", "program": "our DFT code", "known_error": "In our tests on over 100 crystals, our DFT code's and VASP's mean charges of an element differed by 0.01 e in the median, and by about 0.3 e at most, in perchlorates, where our DFT code's match a calculation with all the electrons."}, "notes": ["A Bader charge is not an oxidation state: in a salt it's usually smaller, and in an alloy it also counts how the atoms share the space.", "Our own script averages the atoms' charges, and gives any maximum of the density on a bond between two like atoms of a non-metal or metalloid to those atoms.", "Electrons between the atoms, as in an electride, count as an atom's unless the density has a maximum there.", "The values leave out spin–orbit coupling.", "The remaining notes are on the crystal's structure and ground state.", "The magnetic orders were compared without spin–orbit coupling, which is strong on Ru, and can change which is lowest."], "caution": "The crystal's structure or ground state is in some doubt; see the notes after the results.", "structure": {"cell": {"a": 5.483, "b": 3.863, "c": 8.198, "beta": 90.16}, "sites": [["Ru", "2e", 0.1235, 0.25, 0.2464], ["Rh", "2e", 0.1179, 0.25, 0.9201], ["Rh", "2e", 0.6296, 0.25, 0.5866], ["Pt", "2e", 0.1232, 0.25, 0.5827], ["Pt", "2e", 0.6268, 0.25, 0.2525], ["Pt", "2e", 0.6293, 0.25, 0.9126]], "relaxed_in": "r²SCAN", "starting_structure": "a calculated one from the Alexandria database"}, "values": {"mean_charges_e": {"Ru": 0.42, "Rh": 0.14, "Pt": -0.23}, "mean_basin_volumes_Å3": {"Ru": 13.2, "Rh": 13.5, "Pt": 15.6}}, "ground_state": {"method": "r²SCAN", "program": "our DFT code", "energy_above_hull_meV_per_atom": 29, "magnetic_order": "antiferromagnetic", "kind_of_order_is_decided_in_this_method": false}, "notes_on_the_results": {"notes": ["The remaining notes are on the crystal's structure and ground state.", "The magnetic order is undecided, since the lowest states are too close to rank with confidence. DFT often gives a metal weak moments that the real one lacks, so this one's may not be real.", "Spin–orbit coupling takes the ground state's largest spin moment from 0.61 to 0.42 μB."]}, "run_times": {"this_property": ["Our DFT code, r²SCAN single point with Bader charges (12 atoms, 480 k-points, spin-polarised): 2.5 min on 16 vCPUs (AMD EPYC)."]}}